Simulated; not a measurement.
{"formula": "Ca2Pt4Ga3As", "space_group": "P-4m2", "property": "orbital make-up of the electronic states", "method": {"name": "r²SCAN, with Löwdin's projections of the states", "program": "our DFT code", "known_error": "In our tests on 61 crystals, our DFT code and VASP agreed within 0.05 eV on a centre and 1 point on a share nine times in ten, but another choice of orbitals often changes a share by 10 to 60% of itself, and typically moves a centre by 0.1 eV, or by 0.3 for an early metal's d and 0.7 for a metal's p."}, "notes": ["Our DFT code projects the states on free atoms' orbitals, made orthogonal by Löwdin's method, and our own script averages over energy, so counts and shares are approximate.", "A shell's centre is the mean energy of the middle 80% of its filled states, over all its element's atoms, and its marks are the means around their 10% and 90% points. Its count includes its share of the bonds, so a formally empty shell has one too.", "Energies are from the Fermi level, and states are counted down to −12 eV, or −17 for Ga 4s, Ga 4p, As 4s and As 4p. A shell may have gaps between its marks, so its centre is a mean and needn't be a level. Weight in a distant band can pull a mark far out, and the centre too.", "Densities of states are of both spins, and are converged to about 5%, except beside narrow peaks and in dips. Those at the Fermi level are averaged over about 0.1 eV, so beside a steep edge they take in its tail.", "The rest of the states lies in shells that aren't named, such as most elements' outer s, or in no orbital, as between the atoms. Most metals' empty p shells aren't projected on, so their neighbours' counts and shares take in part of that weight.", "The empty d shell of Ca is projected on for the shares, and not for the counts.", "The d shell of Ca is wide enough to take in part of the neighbours' states, so its weight at the Fermi level can be too high.", "These states are calculated without spin–orbit coupling, which would split Pt 5d."], "values": {"filled_shells": {"Pt 5d": {"electrons_per_atom": 9.0, "centre_eV": -3.78, "lower_mark_eV": -5.6, "upper_mark_eV": -2.1}, "Ga 4s": {"electrons_per_atom": 1.3, "centre_eV": -6.95, "lower_mark_eV": -9.1, "upper_mark_eV": -1.5}, "Ga 4p": {"electrons_per_atom": 2.3, "centre_eV": -3.63, "lower_mark_eV": -7.1, "upper_mark_eV": -0.6}, "As 4s": {"electrons_per_atom": 1.6, "centre_eV": -11.7, "lower_mark_eV": -13.1, "upper_mark_eV": -3.7}, "As 4p": {"electrons_per_atom": 3.7, "centre_eV": -4.37, "lower_mark_eV": -7.6, "upper_mark_eV": -0.7}}, "states_at_the_fermi_level_per_eV_per_atom": 0.29, "mean_states_per_eV_per_atom_in_ranges_from_the_fermi_level": {"−1.5 to 0 eV": 0.38, "−0.3 to 0 eV": 0.35, "0 to 0.3 eV": 0.35, "0 to 1.5 eV": 0.42}, "shares_at_the_fermi_level_percent": {"Ga 4p": 36, "Pt 5d": 24, "Ca 3d": 19, "As 4p": 7, "Ga 4s": 5, "As 4s": 1, "the rest": 9}, "states_at_the_fermi_level_per_eV_per_atom_of_its_element": {"Ca 3d": 0.28, "Pt 5d": 0.17, "Ga 4s": 0.051, "Ga 4p": 0.35, "As 4s": 0.02, "As 4p": 0.2}}, "structure": {"cell": {"a": 4.206, "c": 10.565}, "sites": [["Ca", "2g", 0, 0.5, 0.2542], ["Pt", "1a", 0, 0, 0], ["Pt", "1b", 0.5, 0.5, 0], ["Pt", "2g", 0, 0.5, 0.6339], ["Ga", "1c", 0.5, 0.5, 0.5], ["Ga", "2g", 0, 0.5, 0.8664], ["As", "1d", 0, 0, 0.5]], "relaxed_in": "r²SCAN", "starting_structure": "a calculated one from the Alexandria database"}, "ground_state": {"method": "r²SCAN", "program": "our DFT code", "energy_above_hull_meV_per_atom": 61, "magnetic_order": "none"}, "notes_on_the_results": {"notes": ["Within 1.5 eV of the Fermi level the density of states, per eV and atom and averaged over about 0.1 eV, is highest (0.51) at +0.90 eV. Within 1.5 eV of the Fermi level it is lowest (0.27) at +0.05 eV."]}, "run_times": {"this_property": ["Our DFT code, r²SCAN single point with density of states, 2 runs (10 atoms, 324 k-points, 1,792-point k-mesh for the density of states): 24 to 57 s each on 16 vCPUs.", "Of these, the runs added for the analysis of the shells (methods run: r²SCAN) used 15 vCPU-minutes.", "Of these, the runs added for the analysis of the Fermi level (methods run: r²SCAN) used 6.4 vCPU-minutes.", "A calculation may also rest on runs that weren't added for it."]}}